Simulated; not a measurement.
{"formula": "Y4ZnS2", "space_group": "Cmcm", "property": "orbital make-up of the electronic states", "method": {"name": "r²SCAN, with Löwdin's projections of the states", "program": "our DFT code", "known_error": "In our tests on 61 crystals, our DFT code and VASP agreed within 0.05 eV on a centre and 1 point on a share nine times in ten, but another choice of orbitals often changes a share by 10 to 60% of itself, and typically moves a centre by 0.1 eV, or by 0.3 for an early metal's d and 0.7 for a metal's p."}, "notes": ["Our DFT code projects the states on free atoms' orbitals, made orthogonal by Löwdin's method, and our own script averages over energy, so counts and shares are approximate.", "A shell's centre is the mean energy of the middle 80% of its filled states, over all its element's atoms, and its marks are the means around their 10% and 90% points. Its count includes its share of the bonds, so a formally empty shell has one too.", "In our tests against measurement (in arXiv:1505.05245 and arXiv:2007.11150), r²SCAN put the d states of Zn and Cd 1.6 to 3.2 eV too high.", "Energies are from the Fermi level, and states are counted down to −17 eV. A shell may have gaps between its marks, so its centre is a mean and needn't be a level. Weight in a distant band can pull a mark far out, and the centre too.", "Densities of states are of both spins, and are converged to about 5%, except beside narrow peaks and in dips. Those at the Fermi level are averaged over about 0.1 eV, so beside a steep edge they take in its tail.", "The rest of the states lies in shells that aren't named, such as most elements' outer s, or in no orbital, as between the atoms. Most metals' empty p shells aren't projected on, so their neighbours' counts and shares take in part of that weight.", "The d shell of Y is wide enough to take in part of the neighbours' states, so its weight in the filled states and at the Fermi level can be too high."], "structure": {"cell": {"a": 3.924, "b": 12.783, "c": 13.494}, "sites": [["Y", "4a", 0, 0, 0], ["Y", "4c", 0, 0.4406, 0.25], ["Y", "8f", 0, 0.2708, 0.6208], ["Zn", "4c", 0, 0.1133, 0.25], ["S", "8f", 0, 0.3643, 0.0594]], "relaxed_in": "r²SCAN", "starting_structure": "a calculated one from the Alexandria database"}, "values": {"filled_shells": {"Y 4d": {"electrons_per_atom": 2.2, "centre_eV": -2.26, "lower_mark_eV": null, "upper_mark_eV": -0.3}, "Zn 3d": {"electrons_per_atom": 9.9, "centre_eV": -7.07, "lower_mark_eV": -7.1, "upper_mark_eV": -7.0}, "S 3p": {"electrons_per_atom": 4.6, "centre_eV": -5.21, "lower_mark_eV": -6.1, "upper_mark_eV": -4.4}}, "states_at_the_fermi_level_per_eV_per_atom": 0.74, "mean_states_per_eV_per_atom_in_ranges_from_the_fermi_level": {"−1.5 to 0 eV": 0.71, "−0.3 to 0 eV": 0.51, "0 to 0.3 eV": 0.66, "0 to 1.5 eV": 0.57}, "shares_at_the_fermi_level_percent": {"Y 4d": 83, "S 3p": 3, "the rest": 13}, "states_at_the_fermi_level_per_eV_per_atom_of_its_element": {"Y 4d": 1.08, "Zn 3d": 0.02, "S 3p": 0.074}}, "ground_state": {"method": "r²SCAN", "program": "our DFT code", "energy_above_hull_meV_per_atom": 1, "magnetic_order": "none"}, "notes_on_the_results": {"notes": ["Part of Y 4d lies far down, among the s bands, which pull its lower mark down to −7.7 eV, so that isn't given as a value.", "Within 1.5 eV of the Fermi level the density of states, per eV and atom and averaged over about 0.1 eV, is highest (1.20) at −1.10 eV. It stays above half of that from −1.38 to −0.38 eV. Within 1.5 eV of the Fermi level it is lowest (0.40) at the lower end of that range."]}, "run_times": {"this_property": ["Our DFT code, r²SCAN single point with density of states (14 atoms, 300 k-points, 1,620-point k-mesh for the density of states): 51 s on 16 vCPUs (AMD EPYC)."]}}